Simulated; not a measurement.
{"formula": "Cs3NaCa2F9", "space_group": "P-3m1", "property": "relaxed structure and formation energy", "method": {"name": "r²SCAN", "program": "dft", "known_error": "On oxides and halides in our tests, it missed measured formation enthalpies by 0.07 eV per atom and volumes by 1% on average. Its competing phases and elements may have used any of our builds. Put on one zero, their energies agreed within 0.13 meV per atom in nine of ten, but about one magnetic run in fifty ended in another state."}, "notes": ["A learned potential took the relaxation's first steps, and DFT finished it. No distortion of lower symmetry was looked for, except any that an order of spins or orbitals brings, so the crystal may be unstable against one.", "The hull is built from a list of measured and predicted phases of these elements, in the same method. Most of those were relaxed by a learned potential and then loosely by DFT, which in a few left the potential's cell as it was.", "The states at the Fermi level are averaged over about 0.1 eV.", "A label such as Cs1 counts that element's sites, in the structure's order.", "The formation energy is relative to bcc Cs, bcc Na, fcc Ca and F₂ molecules.", "Our list of phases has no other structure of this formula, so none was compared.", "r²SCAN can give a metal moments that are too large, or that the real one lacks, and can choose the wrong order."], "caution": "Some of these results are doubtful; see the notes after them.", "structure": {"cell": {"a": 6.365, "c": 7.907}, "sites": [["Cs", "1a", 0, 0, 0], ["Cs", "2d", "1/3", "2/3", 0.344], ["Na", "1b", 0, 0, 0.5], ["Ca", "2d", "1/3", "2/3", 0.8389], ["F", "3e", 0.5, 0, 0], ["F", "6i", 0.1694, 0.8306, 0.6699]], "relaxed_in": "r²SCAN", "before_relaxation": {"source": "a calculated one from the Alexandria database", "space_group": "P-3m1", "cell": {"a": 6.485, "c": 8.01}, "sites": [["Cs", "1a", 0, 0, 0], ["Cs", "2d", "1/3", "2/3", 0.3445], ["Na", "1b", 0, 0, 0.5], ["Ca", "2d", "1/3", "2/3", 0.8403], ["F", "3e", 0.5, 0, 0], ["F", "6i", 0.1705, 0.8295, 0.6714]]}}, "values": {"formation_energy_eV_per_atom": -3.247, "energy_above_hull_meV_per_atom": 50, "cohesive_energy_eV_per_atom": 4.26, "band_gap_eV": 0.0, "states_at_fermi_level_per_eV_per_atom": 0.85, "unenhanced_sommerfeld_coefficient_mJ_per_K2_per_mol_of_atoms": 1.99, "density_g_per_cm3": 4.03, "volume_Å3_per_atom": 18.49, "magnetic_order": "ferromagnetic", "kind_of_order_is_decided_in_this_method": false, "net_moment_μB_per_formula_unit": 1.0, "dimensions_of_bonding": 3, "is_polar": false, "nearest_neighbours_Å": {"Ca–F": 2.24, "Na–F": 2.3, "Cs–F": 3.15}, "neighbours": {"Cs1": "12 F (6 at 3.18 and 6 at 3.21 Å) [CsF₁₂ cuboctahedron]", "Cs2": "12 F (3 at 3.15, 6 at 3.18 and 3 at 3.28 Å) [CsF₁₂ cuboctahedron]", "Na": "6 F at 2.30 Å [NaF₆ octahedron]", "Ca": "6 F (3 at 2.24 and 3 at 2.25 Å) [CaF₆ octahedron]", "F1": "2 Ca at 2.24 Å (180° apart) and 4 Cs (2 at 3.18 and 2 at 3.28 Å)", "F2": "1 Ca at 2.25 Å, 1 Na at 2.30 Å and 4 Cs (1 at 3.15, 2 at 3.18 and 1 at 3.21 Å)"}, "shortest_distances_of_other_pairs_Å": {"Cs–Na": 3.88, "Cs–Ca": 3.89}, "lowest_mixture_of_other_formulas": [{"formula": "CsCaF3", "space_group": "Pm-3m", "share_of_atoms": 0.667, "formation_energy_eV_per_atom": -3.74, "structure_is_from": "the Materials Project"}, {"formula": "CsF2", "space_group": "I4/mmm", "share_of_atoms": 0.2, "formation_energy_eV_per_atom": -2.049, "structure_is_from": "Alexandria"}, {"formula": "NaF", "space_group": "Fm-3m", "share_of_atoms": 0.133, "formation_energy_eV_per_atom": -2.951, "structure_is_from": "the Materials Project"}], "energy_above_that_mixture_meV_per_atom": 50}, "notes_on_the_results": {"notes": ["Through its 6 F, Na shares corners with 6 Ca. Through its 6 F, Ca shares corners with 3 Na and 3 Ca (Ca–F–Ca 180°). That count leaves out Cs.", "The magnetic order is undecided, since the lowest states are too close to rank with confidence.", "Its Fermi level lies less than 0.1 eV below a gap of about 7.9 eV, with 1 hole between them for every 15 atoms. The crystal's carriers and moments are those of holes in its anions' p bands. A functional without exact exchange spreads such holes too far, and so can a hybrid on the same symmetric structure. A real crystal would probably trap them, on single anions or in bonds between two, and not be a magnetic metal.", "The electrons can settle in several states here, whose bands differ. The runs for the bands were checked against the state that gives the energy, by their energy and their gap on its k-mesh.", "A further start on the same structure and k-points, with the DFT code's light search for a lower state, ended 0.30 meV per atom higher. That search tries few states, and is no full test of this one's stability, so there may be a lower one, with other bands."]}, "run_times": {"relaxation_and_ground_state": ["The learned potential PET-MAD, first guess at the structure, which DFT may not use (15 atoms): 11 s on 4 vCPUs (AMD EPYC).", "r²SCAN single point, 5 runs (15 atoms): from 5 s (135 k-points, light settings) to 15 s (135 k-points, spin-polarised, light settings) on 4 vCPUs, summing to 55 s.", "r²SCAN single point, 14 runs (spin-polarised): from 10 s (15 atoms, 448 k-points) to 1.9 min (15 atoms, 486 k-points) on 16 vCPUs, summing to 6.1 min.", "r²SCAN relaxation (15 atoms, 144 k-points, spin-polarised, 5 steps): 18 s on 16 vCPUs (Intel Xeon).", "r²SCAN single point with band energies (15 atoms, 486 k-points, bands at 117 k-points, spin-polarised): 45 s on 16 vCPUs (Intel Xeon).", "r²SCAN single point with band energies, 2 runs (15 atoms, 486 k-points, spin-polarised): 82 s (bands at 117 k-points) and 1.9 min (bands at 18 k-points) on 16 vCPUs (Intel Xeon).", "r²SCAN single point with a light search for a lower state (15 atoms, 486 k-points, spin-polarised): 64 s on 16 vCPUs (Intel Xeon).", "Together these used 3.1 vCPU-hours."]}}